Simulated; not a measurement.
{"formula": "Cd(NH3)2I2", "space_group": "C2/m", "property": "relaxed structure and formation energy", "method": {"name": "r²SCAN+rVV10", "program": "dft", "known_error": "On molecular and organic crystals with hydrogen in our tests, none with a Hubbard U, it put 14 formation energies 0.1 eV per atom below their measured enthalpies, and made volumes 5% too small, on average. Its competing phases and elements may have used any of our builds. Put on one zero, their energies agreed within 0.13 meV per atom in nine of ten, but about one magnetic run in fifty ended in another state."}, "notes": ["A learned potential took the relaxation's first steps, and DFT finished it. No distortion of lower symmetry was looked for, except any that an order of spins or orbitals brings, so the crystal may be unstable against one.", "The values with spin–orbit coupling rest on a further run, with no atom moved. All the others leave it out.", "The hull is built from a list of measured and predicted phases of these elements, in the same method. Most of those were relaxed by a learned potential and then loosely by DFT, which in a few left the potential's cell as it was.", "The formation energy leaves out zero-point energy, which matters with so much hydrogen, and in our tests those of compounds rich in N–H bonds lay 0.06 to 0.19 eV per atom below their measured enthalpies.", "A label such as H1 counts that element's sites, in the structure's order.", "The formation energy is relative to hcp Cd, N₂ molecules, H₂ molecules and solid I₂.", "Our list of phases has no other structure of this formula, so none was compared.", "The gap in r²SCAN+rVV10 is typically 20 to 30% too narrow, by our tests.", "With spin–orbit coupling a gap in r²SCAN+rVV10 is usually too narrow, so it needn't be nearer the real one than the gap without."], "structure": {"cell": {"a": 8.995, "b": 8.823, "c": 4.369, "beta": 90.46}, "sites": [["Cd", "2a", 0, 0, 0], ["N", "4i", 0.2521, 0, 0.0043], ["H", "4i", 0.2962, 0, 0.7906], ["H", "8j", 0.2059, 0.4075, 0.8849], ["I", "4h", 0, 0.2426, 0.5]], "relaxed_in": "r²SCAN+rVV10", "before_relaxation": {"source": "a guess, made by putting other elements into another crystal's structure, and relaxing or resizing it with learned potentials", "space_group": "C2/m", "cell": {"a": 9.149, "b": 9.086, "c": 4.39, "beta": 92.3}, "sites": [["Cd", "2a", 0, 0, 0], ["N", "4i", 0.2491, 0, 0.0228], ["H", "4i", 0.2936, 0, 0.815], ["H", "8j", 0.2107, 0.4103, 0.8634], ["I", "4h", 0, 0.239, 0.5]]}}, "values": {"formation_energy_eV_per_atom": -0.53, "energy_above_hull_meV_per_atom": 0, "cohesive_energy_eV_per_atom": 3.06, "band_gap_eV": 3.34, "gap_is_direct": true, "least_direct_gap_eV": 3.34, "density_g_per_cm3": 3.83, "volume_Å3_per_atom": 15.76, "magnetic_order": "none", "formation_energy_with_spin_orbit_eV_per_atom": -0.525, "band_gap_with_spin_orbit_eV": 3.21, "least_direct_gap_with_spin_orbit_eV": 3.21, "dimensions_of_bonding": 1, "is_polar": false, "nearest_neighbours_Å": {"N–H": 1.02, "Cd–N": 2.27, "H–I": 2.89}, "neighbours": {"Cd": "2 N at 2.27 Å (180° apart) and 4 I at 3.06 Å [CdN₂I₄ octahedron]", "N": "3 H at 1.02 Å and 1 Cd at 2.27 Å", "H1": "1 N at 1.02 Å, facing 2 I at 3.19 Å (N–H···I 127°, beyond van der Waals contact)", "H2": "1 N at 1.02 Å, facing 1 I at 2.89 Å (N–H···I 156°)", "I": "2 H at 2.89 Å (bonded to other atoms) and 2 Cd at 3.06 Å (Cd–I–Cd 91°)"}, "lowest_mixture_of_other_formulas": [{"formula": "NH4I", "space_group": "P4/nmm", "share_of_atoms": 0.818, "formation_energy_eV_per_atom": -0.499, "structure_is_from": "the Materials Project"}, {"formula": "CdI2", "space_group": "P6_3mc", "share_of_atoms": 0.068, "formation_energy_eV_per_atom": -0.71, "structure_is_from": "the Materials Project"}, {"formula": "Cd", "share_of_atoms": 0.068}, {"formula": "N2", "space_group": "P4_2/mnm", "share_of_atoms": 0.045, "formation_energy_eV_per_atom": -0.047, "structure_is_from": "the Materials Project"}], "energy_above_that_mixture_meV_per_atom": -71}, "measured": ["Measured on CdI2(NH3)2 (phase not stated): formation enthalpy -433 kJ/mol, or -0.408 eV/atom (single crystal).", "Measured on CdI2(NH3)2 (phase not stated): formation enthalpy -104 kcal/mol (298 K).", "Measured on CdI2(NH3)2 (phase not stated): formation enthalpy -104 kcal/mol, or -0.41 eV/atom (298 K)."], "notes_on_the_results": {"notes": ["Through its 2 N and 4 I, Cd shares edges with 2 Cd.", "The strongest bonds, judged by their lengths, form chains, and the shortest contact between those is H–I at 2.89 Å. Between atoms other than H it is N–I at 3.84 Å.", "No moments survive from a start with parallel spins.", "The band gap is direct, at Γ."]}, "run_times": {"relaxation_and_ground_state": ["The learned potential PET-MAD, first guess at the structure, which DFT may not use (11 atoms): 13 s on 4 vCPUs (Intel Xeon).", "r²SCAN+rVV10 single point, 2 runs (11 atoms): 6 s (30 k-points) and 10 s (48 k-points, spin-polarised) on 4 vCPUs (Intel Xeon).", "r²SCAN+rVV10 relaxation, 2 runs (11 atoms): 8 s (216 k-points, 2 steps) and 9 s (48 k-points, 9 steps) on 16 vCPUs (AMD EPYC).", "r²SCAN+rVV10 single point with band energies (11 atoms, 54 k-points, bands at 121 k-points): 5 s on 16 vCPUs (AMD EPYC).", "r²SCAN+rVV10 single point with band energies (11 atoms, 54 k-points, bands at 21 k-points): 7 s on 4 vCPUs (Intel Xeon).", "r²SCAN+rVV10+SOC single point with band energies, 2 runs (11 atoms, 30 k-points): 5 s (bands at 10 k-points) and 8 s (with a search for the band edges over many further k-points) on 16 vCPUs (AMD EPYC).", "Together these used 12 vCPU-minutes."]}}